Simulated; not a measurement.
{"formula": "Ac2IrTe", "space_group": "R-3m", "property": "optical response and colour of a metal", "method": {"name": "r²SCAN+rVV10", "program": "dft", "known_error": "In our tests on 21 metals, its reflectance near 633 nm missed the measured one by 4 percentage points in the median, but by 19 to 28 in copper, TiN and AuAl₂, and in an earlier test by 38 in VN."}, "notes": ["The spectrum is that of independent particles, without local fields or spin–orbit coupling. The free electrons' damping isn't calculated, but taken as 0.1 eV. The transitions between bands are smeared by 0.1 eV, and their lifetimes, which would smooth peaks and dips, are left out.", "A reflectance is a flat surface's at normal incidence, and the colour is that of its mirror reflection in daylight. They and ε are means over polarisations. The film is free-standing and has that mean ε, and the sunlight is AM1.5G. The sphere is far smaller than the wavelength, and a value for a range is a mean over photon energy. The dip is the lowest clear local minimum from 390 to 750 nm, and its place is only rough.", "The lowest plasmon is taken as the first energy at which ε₁ rises through zero with an ε₂ under 2, or under 5 if that zero is sharp. The strongest peak of energy loss can lie far higher. Over 8 eV ε₁ often grazes zero, so the plasmon can be many eV wide, and another zero could have counted. Its energy hasn't been tested against measurement."], "structure": {"cell": {"a": 4.41, "c": 23.555}, "sites": [["Ac", "6c", 0, 0, 0.2639], ["Ir", "3a", 0, 0, 0], ["Te", "3b", 0, 0, 0.5]], "relaxed_in": "r²SCAN+rVV10", "starting_structure": "a calculated one from the Alexandria database"}, "values": {"unscreened_plasma_energy_of_free_electrons_eV": 3.73, "least_unscreened_plasma_energy_over_polarisations_eV": 3.67, "polarisation_of_plasmon_and_onset": "none, as they are those of the mean ε", "lowest_plasmon_eV": 11.14, "interband_onset_eV": 0.49, "reflectance_percent": {"450 nm": 40, "550 nm": 31, "633 nm": 40, "650 nm": 40}, "permittivity_at_633_nm": {"ε1": 8.2, "ε2": 12}, "dip_in_reflectance": {"wavelength_nm": 550, "reflectance_percent": 31}, "interband_ε2": {"0.5 eV": 1.1, "0.75 eV": 2.5, "1 eV": 4.2, "1.25 eV": 4.1, "1.5 eV": 4.1, "2 eV": 12, "3 eV": 13, "5 eV": 7.5}, "colour_CIELAB": {"L*": 65, "a*": 8, "b*": -7, "C*": 11}, "sunlight_absorbed_by_an_opaque_piece_percent": 62, "daylight_through_a_10_nm_film_percent": 43, "width_of_hyperbolic_range_eV": 0.0, "absorption_of_a_small_sphere_in_water_um2_per_um3": {"400 to 700 nm": 11, "700 to 1350 nm": 6.8}, "mean_interband_ε2_from_800_to_2500_nm": 3.4}, "ground_state": {"method": "r²SCAN+rVV10", "program": "dft", "energy_above_hull_meV_per_atom": 0, "magnetic_order": "none"}, "notes_on_the_results": {"notes": ["The free electrons' plasma energy is 3.73 eV (3.7 across c and 3.9 along c). The mean ε₁ first rises through zero at 0.96 eV, but with an ε₂ of 5.6 that is too damped to count as a plasmon. The lowest zero that is sharp, or has little loss, is the plasmon at 11.14 eV.", "Up to 8 eV, the mean ε₂ of the transitions between bands has local peaks of 12 at 1.9 eV, 14 at 3.2 eV and 11 at 5.5 eV. It first reaches 1 at 0.49 eV. A clear window, in which it stays under 1 just above the plasmon, is looked for only where the plasmon lies under 5 eV.", "At 633 nm, depending on the polarisation, it reflects 42% across c and 35% along c, a contrast of 7 points.", "Between 0.5 and 5 eV, a small sphere of it in water absorbs with its most prominent peak at 4.34 eV, where its cross-section for each volume is 55 μm² per μm³ and ε is −1.2 + 7.1i for the polarisation that absorbs most. The sphere's plasmon needs ε₁ near −3.5 and a small ε₂.", "From 5.45 eV to 5.84 eV, ε₁ is negative for one polarisation and positive for another, and that is the widest of several such stretches. But to count as hyperbolic it has to be larger in size than ε₂ in both, and no such range is 0.05 eV wide. Within that stretch it comes nearest at 5.60 eV, where ε is −1.5 + 9.4i across c and 2.1 + 12i along c."]}, "run_times": {"this_property": ["r²SCAN+rVV10 single point with independent-particle optics (4 atoms, 500 k-points, 65 empty bands, k·p interpolation between the k-points): 15 min on 4 vCPUs (AMD EPYC)."]}}